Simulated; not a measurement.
{"formula": "Nd3O3(PO4)", "space_group": "C2/m", "property": "relaxed structure and formation energy", "method": {"name": "r²SCAN", "program": "our DFT code", "known_error": "On compounds of trivalent lanthanides with 4f in the core in our tests, it missed measured volumes by 1.5% and five formation enthalpies by 0.1 eV per atom on average. Its competing phases and elements may have used any of our builds. Put on one zero, their energies agreed within 0.13 meV per atom in nine of ten, but about one magnetic run in fifty ended in another state."}, "notes": ["The hull is built from a list of measured and predicted phases of these elements, in the same method. Most of those were relaxed by a learned potential and then loosely by DFT, which in a few left the potential's cell as it was.", "A label such as Nd1 counts that element's sites, in the structure's order.", "The formation energy is relative to double hcp Nd, black P (measured enthalpies usually start from red P or else from white P, which lies higher) and O₂ molecules.", "The relaxed crystal is itself among the listed phases, one from the Materials Project.", "Nd is calculated as trivalent, with its 4f electrons held in the core, so their moment and levels are left out. Its PAW file is pslibrary's, regenerated with an added f projector that was set by agreement with VASP.", "Holding 4f in the core leaves false steps in formation energy from one lanthanide to the next. In our tests against measurement, and relative to La₂O₃, the sesquioxides in plain r²SCAN are bound too weakly by 0.4 eV for each Pr, 0.25 for Nd and 0.1 for Sm, and too strongly by up to 0.1 for Tb to Er and 0.2 for Tm. Gd's and Lu's, with 4f in the valence, are 0.15 and 0.2 too weak on that scale. The steps are smaller in alloys. The energy above the hull mostly cancels these steps. A frozen 4f shell overstates the lanthanides' contraction. In our r²SCAN tests against measured cells, insulators' volumes were typically 2% too large with Pr or Nd and 1 to 2% too small with Dy to Tm, against 0.5% too large with Y, La or Lu.", "The gap in r²SCAN is usually too narrow, but the 4f levels that are left out, above all Pr's and Tb's, can really lie inside a wide gap, and make the real one narrower still."], "structure": {"cell": {"a": 13.047, "b": 13.253, "c": 12.348, "beta": 108.51}, "sites": [["Nd", "4g", 0, 0.1902, 0], ["Nd", "8j", 0.0064, 0.1729, 0.3118], ["Nd", "8j", 0.151, 0.3273, 0.5539], ["Nd", "8j", 0.178, 0.3457, 0.2282], ["Nd", "8j", 0.1809, 0.3431, 0.8877], ["P", "4i", 0.1632, 0, 0.8885], ["P", "4i", 0.1674, 0, 0.2655], ["P", "4i", 0.4958, 0, 0.6802], ["O", "4h", 0, 0.2134, 0.5], ["O", "4i", 0.0731, 0, 0.3186], ["O", "4i", 0.2016, 0, 0.7813], ["O", "4i", 0.2642, 0, 0.9959], ["O", "4i", 0.2736, 0, 0.3694], ["O", "4i", 0.3878, 0, 0.7092], ["O", "4i", 0.408, 0, 0.2086], ["O", "8j", 0.0016, 0.2859, 0.1635], ["O", "8j", 0.0025, 0.4041, 0.3885], ["O", "8j", 0.0965, 0.0954, 0.8878], ["O", "8j", 0.1592, 0.0964, 0.1936], ["O", "8j", 0.1618, 0.2441, 0.7222], ["O", "8j", 0.1691, 0.2735, 0.0555], ["O", "8j", 0.1739, 0.2528, 0.3884]], "relaxed_in": "r²SCAN", "before_relaxation": {"source": "a calculated one from the Materials Project", "space_group": "Cm", "cell": {"a": 13.101, "b": 13.374, "c": 12.375, "beta": 108.43}, "sites": [["Nd", "4b", 0, 0.1548, 0], ["Nd", "4b", 0.0025, 0.1569, 0.6596], ["Nd", "4b", 0.1413, 0.343, 0.8829], ["Nd", "4b", 0.1442, 0.3449, 0.5434], ["Nd", "4b", 0.1712, 0.3271, 0.2178], ["Nd", "4b", 0.3163, 0.1724, 0.4599], ["Nd", "4b", 0.3223, 0.1899, 0.7715], ["Nd", "4b", 0.3282, 0.1729, 0.0834], ["Nd", "4b", 0.473, 0.327, 0.3256], ["P", "2a", 0.1558, 0, 0.5062], ["P", "2a", 0.1594, 0, 0.8837], ["P", "2a", 0.488, 0, 0.6588], ["P", "2a", 0.4906, 0, 0.038], ["P", "2a", 0.8176, 0, 0.4537], ["P", "2a", 0.8264, 0, 0.0919], ["O", "2a", 0.0488, 0, 0.4026], ["O", "2a", 0.0576, 0, 0.7762], ["O", "2a", 0.1211, 0, 0.9918], ["O", "2a", 0.2503, 0, 0.4523], ["O", "2a", 0.3941, 0, 0.0891], ["O", "2a", 0.5189, 0, 0.5462], ["O", "2a", 0.5944, 0, 0.7618], ["O", "2a", 0.5953, 0, 0.1444], ["O", "2a", 0.7092, 0, 0.4832], ["O", "2a", 0.729, 0, 0.9806], ["O", "2a", 0.9135, 0, 0.566], ["O", "2a", 0.9343, 0, 0.0615], ["O", "4b", 0.1486, 0.2522, 0.3832], ["O", "4b", 0.1532, 0.272, 0.7158], ["O", "4b", 0.1605, 0.244, 0.0492], ["O", "4b", 0.1647, 0.0963, 0.5787], ["O", "4b", 0.2264, 0.0952, 0.8839], ["O", "4b", 0.3195, 0.4042, 0.3847], ["O", "4b", 0.3205, 0.2846, 0.608], ["O", "4b", 0.3221, 0.2141, 0.2716], ["O", "4b", 0.3236, 0.2854, 0.9348], ["O", "4b", 0.3252, 0.4043, 0.1612], ["O", "4b", 0.4227, 0.0955, 0.6631], ["O", "4b", 0.484, 0.0959, 0.9655], ["O", "4b", 0.4841, 0.2441, 0.494], ["O", "4b", 0.4914, 0.2733, 0.8273], ["O", "4b", 0.4959, 0.2525, 0.1599]]}}, "values": {"formation_energy_eV_per_atom": -3.445, "energy_above_hull_meV_per_atom": 0, "band_gap_eV": 4.58, "gap_is_direct": false, "least_direct_gap_eV": 4.61, "density_g_per_cm3": 5.67, "volume_Å3_per_atom": 15.34, "magnetic_order_without_4f_moments": "none", "dimensions_of_bonding": 3, "is_polar": false, "nearest_neighbours_Å": {"P–O": 1.53, "Nd–O": 2.3}, "neighbours": {"Nd1": "8 O (6 at 2.37 to 2.49 and 2 at 2.90 Å)", "Nd2": "7 O (6 at 2.30 to 2.61 and 1 at 3.00 Å) [1 more O at 3.21 Å]", "Nd3 and Nd5": "7 O at 2.32 to 2.71 Å [more O from 3.42 Å]", "Nd4": "6 O at 2.31 to 2.60 Å [distorted NdO₆ trigonal prism; 1 more O at 3.33 Å]", "P1, P2 and P3": "4 O at 1.53 to 1.57 Å", "O1": "4 Nd (2 at 2.40 and 2 at 2.41 Å)", "O2, O3, O4, O5, O6, O7, O9 and O10": "1 P at 1.53 to 1.57 Å and 2 Nd at 2.44 to 2.61 Å", "O8, O13 and O14": "4 Nd at 2.31 to 2.42 Å", "O11": "1 P at 1.54 Å and 3 Nd (1 at 2.71, 1 at 2.90 and 1 at 3.00 Å)", "O12": "4 Nd at 2.30 to 2.37 Å"}, "shortest_distances_of_other_pairs_Å": {"Nd–P": 3.28, "Nd–Nd": 3.58}, "lowest_mixture_of_other_formulas": [{"formula": "NdPO4", "space_group": "P2_1/c", "share_of_atoms": 0.545, "formation_energy_eV_per_atom": -3.257, "structure_is_from": "the Materials Project"}, {"formula": "Nd2O3", "space_group": "Ia-3", "share_of_atoms": 0.455, "formation_energy_eV_per_atom": -3.616, "structure_is_from": "the Materials Project"}], "energy_above_that_mixture_meV_per_atom": -24}, "notes_on_the_results": {"notes": ["DFT reaches this structure both by itself and after a learned potential has taken the relaxation's first steps. No distortion of lower symmetry was looked for, except any that an order of spins or orbitals brings, so the crystal may be unstable against one.", "The crystal's relaxation began in space group Cm with 66 atoms in the primitive cell, and ended within 0.03 Å of the higher symmetry of space group C2/m.", "Through its 6 to 8 O, each Nd shares faces with 0 to 2 Nd, edges with 4 to 6 Nd and 0 to 1 P, and corners with 0 to 5 Nd and 1 to 4 P. Through their 4 O, P1 and P3 each share corners with 8 Nd. Through its 4 O, P2 shares edges with 2 Nd, and corners with 6 Nd.", "No other structure of this formula was found to lie lower.", "No moments survive from a start with parallel spins.", "The band gap is indirect, from a point near k = (0.13, 0, 0.13) to Γ. At their nearest, the two edges' k-points lie 0.11 Å⁻¹ apart. The least direct gap lies at Γ. Here k is in the reciprocal axes of the conventional cell."]}, "run_times": {"relaxation_and_ground_state": ["The learned potential PET-OMat, first guess at the structure, which DFT may not use (66 atoms): 20 s on 4 vCPUs (Intel Xeon).", "Our DFT code, r²SCAN single point, 3 runs (66 atoms): from 25 s to 52 s (both of those: 12 k-points, spin-polarised) on 16 vCPUs, summing to 2.1 min.", "Our DFT code, r²SCAN relaxation, 2 runs (66 atoms): 36 s (9 k-points, 5 steps) and 46 s (12 k-points, 8 steps) on 16 vCPUs (Intel Xeon).", "Our DFT code, r²SCAN single point with band energies, 2 runs (66 atoms, 12 k-points): 43 s (bands at 35 k-points) and 47 s (bands at 42 k-points) on 16 vCPUs (Intel Xeon).", "Together these used 81 vCPU-minutes."]}}